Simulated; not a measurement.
{"formula": "RbFeCoP2", "space_group": "I-4m2", "property": "relaxed structure and formation energy", "method": {"name": "r²SCAN", "program": "dft", "known_error": "On magnetic metals in our tests, it missed measured formation enthalpies by 0.08 eV per atom and volumes by 2% on average. Its competing phases and elements may have used any of our builds. Put on one zero, their energies agreed within 0.13 meV per atom in nine of ten, but about one magnetic run in fifty ended in another state."}, "notes": ["A learned potential took the relaxation's first steps, and DFT finished it. No distortion of lower symmetry was looked for, except any that an order of spins or orbitals brings, so the crystal may be unstable against one.", "The hull is built from a list of measured and predicted phases of these elements, in the same method. Most of those were relaxed by a learned potential and then loosely by DFT, which in a few left the potential's cell as it was.", "In our tests the cohesive energies of 22 transition metals missed by 0.4 eV per atom on average, and a compound carries its elements' errors in proportion.", "Our list of phases has no other structure of this formula, so none was compared.", "r²SCAN puts the magnetic metals Cr, Fe and Co too low in energy beside many of their compounds, so one that has been made can seem unstable, most of all where that element is among its competing phases. In our tests, the formation energies of CoSb, Co₂P, Zr₂Co, HfCo₂, FeGe, FeSi and Cr₃Si lay about 0.1 to 0.2 eV per atom above measured ones, but those of Pt's alloys with Cr or Fe (CrPt₃, FePt, FePt₃ and Fe₃Pt) lay about as far below.", "r²SCAN can give a metal moments that are too large, or that the real one lacks, and can choose the wrong order."], "caution": "Some of these results are doubtful; see the notes after them.", "structure": {"cell": {"a": 3.75, "c": 13.762}, "sites": [["Rb", "2a", 0, 0, 0], ["Fe", "2c", 0, 0.5, 0.25], ["Co", "2d", 0, 0.5, 0.75], ["P", "4e", 0, 0, 0.3351]], "relaxed_in": "r²SCAN", "before_relaxation": {"source": "a calculated one from the Open Quantum Materials Database", "space_group": "I-4m2", "cell": {"a": 3.722, "c": 13.566}, "sites": [["Rb", "2a", 0, 0, 0], ["Fe", "2c", 0, 0.5, 0.25], ["Co", "2d", 0, 0.5, 0.75], ["P", "4e", 0, 0, 0.3354]]}}, "values": {"formation_energy_eV_per_atom": -0.523, "energy_above_hull_meV_per_atom": 13, "cohesive_energy_eV_per_atom": 3.91, "band_gap_eV": 0.0, "states_at_fermi_level_per_eV_per_atom": 0.15, "unenhanced_sommerfeld_coefficient_mJ_per_K2_per_mol_of_atoms": 0.35, "density_g_per_cm3": 4.5, "volume_Å3_per_atom": 19.35, "magnetic_order": "antiferromagnetic", "kind_of_order_is_decided_in_this_method": true, "net_moment_μB_per_formula_unit": 0.0, "dimensions_of_bonding": 3, "is_polar": false, "nearest_neighbours_Å": {"Co–P": 2.21, "Fe–P": 2.21, "Rb–P": 3.49}, "neighbours": {"Rb": "8 P at 3.49 Å [RbP₈ cube]", "Fe": "4 P at 2.21 Å and 4 Co at 2.65 Å [FeP₄ tetrahedron, angles 106 to 116°]", "Co": "4 P at 2.21 Å and 4 Fe at 2.65 Å [CoP₄ tetrahedron, angles 106 to 116°]", "P": "2 Fe at 2.21 Å, 2 Co at 2.21 Å and 4 Rb at 3.49 Å"}, "shortest_distances_of_other_pairs_Å": {"Rb–Rb": 3.75, "Fe–Fe": 3.75, "Co–Co": 3.75, "Rb–Fe": 3.92, "Rb–Co": 3.92}, "lowest_mixture_of_other_formulas": [{"formula": "RbCo2P2", "space_group": "I4/mmm", "share_of_atoms": 0.5, "formation_energy_eV_per_atom": -0.573, "structure_is_from": "the Materials Project"}, {"formula": "RbFe2P2", "space_group": "I4/mmm", "share_of_atoms": 0.5, "formation_energy_eV_per_atom": -0.499, "structure_is_by_analogy": true}], "energy_above_that_mixture_meV_per_atom": 13}, "notes_on_the_results": {"notes": ["The states at the Fermi level are averaged over about 0.1 eV. Its bands overlap so little that this average may be what gives it most of them, so they and the Sommerfeld coefficient are only rough.", "Through its 4 P, Fe shares edges with 4 Co, and corners with 4 Fe (Fe–P–Fe 116°). Through its 4 P, Co shares edges with 4 Fe, and corners with 4 Co (Co–P–Co 116°). That count leaves out Rb.", "The formation energy is relative to bcc Rb, ferromagnetic bcc Fe, ferromagnetic fcc Co (lower in r²SCAN than its usual form) and black P (measured enthalpies usually start from red P or else from white P, which lies higher).", "In its magnetic order, a distortion strains the crystal by up to 0.4%, which is averaged out in the structure that is given.", "It has no gap, as the valence and conduction bands overlap, by at least 0.05 eV.", "Its bands, in r²SCAN, touch or overlap only slightly, and that functional can close a real gap."]}, "run_times": {"relaxation_and_ground_state": ["The learned potential PET-OMat, first guess at the structure, which DFT may not use (5 atoms): 11 s on 4 vCPUs (Intel Xeon).", "r²SCAN single point, 4 runs (5 atoms, spin-polarised): from 57 s (100 k-points) to 2.0 min (576 k-points, light settings) on 4 vCPUs (Intel Xeon), summing to 5.7 min.", "r²SCAN relaxation (5 atoms, 400 k-points, spin-polarised, 4 steps): 45 s on 4 vCPUs (Intel Xeon).", "r²SCAN relaxation, 2 runs (spin-polarised): 22 s (10 atoms, 200 k-points, 6 steps) and 2.7 min (20 atoms, 96 k-points, 15 steps) on 16 vCPUs (Intel Xeon).", "r²SCAN single point, 15 runs: from 14 s (5 atoms, 400 k-points, light settings) to 69 s (5 atoms, 1,125 k-points, spin-polarised) on 4 vCPUs (Intel Xeon), summing to 8.8 min.", "r²SCAN single point, 7 runs (spin-polarised): from 7 s (10 atoms, 288 k-points, light settings) to 67 s (20 atoms, 128 k-points, light settings) on 16 vCPUs, summing to 3.3 min.", "r²SCAN single point with band energies, 3 runs (10 atoms, 480 k-points, spin-polarised): from 21 s (bands at 15 k-points) to 54 s (bands at 215 k-points) on 16 vCPUs, summing to 1.9 min.", "Together these used 3.2 vCPU-hours."]}}